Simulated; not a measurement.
{"material": "amorphous Al₃₈K₂₅Ca₂₁Si₁₆ oxide", "nominal_atomic_percent": {"Al": 17.08, "Ca": 9.44, "K": 11.24, "O": 55.06, "Si": 7.19}, "how_its_cells_were_made": "The learned potential PET-MAD-S 1.6 cooled 6 melts of about 99 atoms (starting temperature 3500 to 4200 K) at 78 to 93 K/ps, with its pressure corrected to DFT's, to 45% of their starting temperature, and then to 300 K in a few ps. VASP, in r²SCAN+rVV10 without spin, then relaxed each glass's atoms and volume at 0 K. Springs kept the hot anions from pairing. So fast a quench leaves more disorder than a real glass has, and the composition may really crystallise or unmix.", "cell": "Number 6 of 6. One cell's values scatter about the glass's.", "atoms_in_the_cell": {"Al": 16, "Ca": 9, "K": 12, "O": 55, "Si": 8}, "structure": {"method": "A learned potential's quench, last relaxed in r²SCAN+rVV10 by our DFT code.", "cubic_cell_side_angstrom": 11.431, "positions_angstrom": {"Al": [[2.23, 1.59, 6.66], [10.4, 8.28, 11.04], [1.81, 7.18, 9.92], [5.44, 0.58, 3.91], [1.12, 5.37, 3.96], [8.73, 8.72, 5.91], [6.34, 8.55, 7.86], [2.27, 4.12, 10.77], [4.96, 5.42, 4.17], [0.1, 8.29, 7.23], [4.81, 11.34, 6.97], [8.39, 0.22, 4.57], [3.53, 10.51, 2.21], [3.35, 4.26, 5.64], [3.51, 7.99, 3.19], [6.91, 2.21, 6.27]], "Ca": [[2.26, 10.11, 8.66], [0.91, 8.07, 1.78], [2.56, 7.05, 6.2], [2.27, 10.44, 5.14], [2.74, 2.16, 3.4], [3.14, 1.18, 11.25], [5.06, 6.39, 10.12], [5.52, 9.19, 4.86], [6.99, 5.75, 6.29]], "K": [[3.35, 5.42, 1.68], [7.63, 0.91, 9.61], [6.51, 10.99, 0.99], [8.12, 5.16, 8.93], [10.92, 0.07, 0.26], [0.31, 4.62, 7.75], [10.76, 9.89, 3.53], [10.26, 0.12, 7.39], [10.52, 2.91, 4.92], [4.87, 3.08, 8.6], [9.54, 3.82, 11.22], [7.1, 7.58, 1.95]], "O": [[4.88, 6.82, 3.23], [1.97, 6.79, 3.36], [5.4, 8.25, 11.35], [9.09, 10.3, 5.4], [8.56, 1.36, 0.77], [1.75, 4.98, 5.56], [0.51, 7.47, 11.02], [6.92, 3.72, 7.07], [0.08, 7.2, 5.88], [9.4, 5.56, 6.39], [7.09, 8.27, 6.24], [5.78, 3.31, 1.88], [10.75, 2.15, 9.76], [0.87, 4.21, 0.41], [2.69, 5.67, 10.1], [10.81, 5.52, 4.05], [3.67, 10.38, 0.4], [10.53, 2.75, 1.87], [1.57, 1.82, 1.41], [3.41, 8.5, 4.92], [4.7, 9.38, 2.78], [2.0, 2.85, 9.65], [3.1, 7.92, 1.27], [1.23, 7.45, 8.29], [5.48, 1.76, 11.05], [0.78, 1.84, 7.62], [6.05, 1.06, 7.28], [8.19, 2.99, 2.9], [3.73, 3.51, 0.17], [9.72, 8.49, 7.49], [9.17, 7.41, 9.99], [10.17, 9.65, 9.82], [3.85, 4.08, 3.95], [3.08, 8.42, 10.12], [6.17, 6.88, 8.34], [6.6, 4.78, 4.0], [5.04, 9.67, 7.51], [4.25, 0.66, 2.59], [6.07, 2.23, 4.38], [3.16, 0.29, 7.45], [10.24, 8.79, 1.23], [6.91, 11.1, 3.78], [9.24, 7.6, 4.67], [8.4, 1.51, 5.73], [6.11, 4.45, 10.88], [3.33, 2.93, 6.66], [1.22, 3.89, 2.97], [1.39, 0.37, 9.86], [4.57, 11.26, 5.22], [1.7, 1.18, 5.06], [1.99, 9.95, 2.84], [9.5, 0.74, 3.26], [4.5, 5.63, 5.88], [7.63, 9.39, 8.78], [0.91, 9.76, 6.87]], "Si": [[0.67, 3.14, 1.63], [5.38, 3.24, 0.25], [0.79, 1.77, 9.26], [9.14, 1.87, 2.15], [9.07, 8.74, 9.02], [6.65, 3.33, 3.26], [3.9, 8.76, 0.11], [10.19, 6.4, 5.26]]}}, "density": {"method": "The volume that VASP's r²SCAN+rVV10 gave after the learned potential's quench.", "known_error": "It was 4% from the measured density (root mean square) in 45 oxide glasses and dense films.", "g_per_cm3": 2.63}, "thermal_conductivity": {"method": "Calculated by the harmonic theory of Allen and Feldman, in r²SCAN+rVV10 without spin, by our plane-wave PAW DFT code. That relaxed the cell's atoms again at its volume, to 0.003 eV/Å, and found its force constants by perturbation theory, at 500 eV and Γ. They were interpolated to 4×4×4 wavevectors, with the long-ranged forces of the Born charges. A mode's diffusivity sums its couplings to the others by the heat flux, and we gave that sum's delta function a Gaussian's standard deviation of 1.2 meV, which is four spacings of the lower half of the modes. The modes have Bose–Einstein statistics, and the structure is frozen at every temperature. Anharmonicity, the long free paths of sound waves, any electrons' heat and a film's interfaces are left out.", "known_error": "It usually reads low, and it failed its check on films. For about 55 bulk oxide glasses at room temperature, it gave a median 0.8 of the measured value, and 0.65 to 1.1 for eight in ten. About a quarter of those were measured as diffusivities, which we multiplied by our own heat capacities. For 19 oxide and nitride films the median was 0.8 too, but that range was 0.5 to 1.6, and it predicted the changes between one laboratory's films no better than assuming none. In–Zn and In–Ga–Zn oxides read 0.45 to 0.75, and no oxide of Hf or Zr could be checked. Other temperatures are nearly unchecked, and the cold values can be much lower still, as Si₃N₄'s was at 100 K.", "cautions": ["Some of these results are doubtful; see the notes after them."], "at_300_k_w_per_m_k": 0.752, "along_x_y_and_z_at_300_k_w_per_m_k": [0.765, 0.758, 0.732], "by_temperature_w_per_m_k": {"100 K": 0.424, "150 K": 0.56, "200 K": 0.649, "250 K": 0.709, "300 K": 0.752, "400 K": 0.807, "500 K": 0.838, "600 K": 0.858}, "notes_on_the_results": {"cautions": ["In this cell, some interpolated modes away from Γ are imaginary, and are left out."]}}, "dielectric_response": {"method": "Perturbation theory in r²SCAN+rVV10 by our DFT code, on a shifted 2×2×2 mesh, with the ions' part from the harmonic modes at Γ. One soft mode can dominate that part in a cell.", "known_error": "These weren't themselves checked against measurements. In 356 oxide cells both constants were a median 2% above those of a method in VASP, whose static constant erred by about 25% against measured oxides. That one was 1.6 to 1.8 times too high for five of nine films with much La or Zr, and only 0.4 to 0.6 of the four highest measured constants, those of Nb₂O₅, SrTa₂O₆, LaLuO₃ and a bismuth borate.", "electronic_dielectric_constant": 2.53, "static_dielectric_constant": 8.93, "mean_born_charges_e": {"Al": 2.43, "Ca": 2.24, "K": 1.18, "O": -1.76, "Si": 2.96}}, "run_times": ["r²SCAN+rVV10 relaxation, perturbation theory with a field and Allen–Feldman sums in our DFT code (100 atoms): 555 s on 16 vCPUs (AMD EPYC)."]}